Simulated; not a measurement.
{"formula": "Cs3Pa3US8", "space_group": "R-3m", "property": "magnetic ground state among collinear orders", "method": {"name": "r²SCAN+rVV10", "program": "dft", "known_error": "On compounds of Ce, Yb and the actinides in our tests, it told rightly whether a magnet has a net moment or is an antiferromagnet in 29 of 41, and gave moments to 30 of 43 that have no magnetic order. Its competing phases and elements may have used any of our builds. Put on one zero, their energies agreed within 0.13 meV per atom in nine of ten, but about one magnetic run in fifty ended in another state."}, "notes": ["The moments are spins alone, and a site's is that within a sphere whose radius is about 0.4 of its atom's shortest bond.", "The values with spin–orbit coupling rest on a further run, with no atom moved and the spins started along c. All the others leave it out. A small change in an actinide's spin doesn't show that the coupling matters little.", "Few compounds of Pa have been made, so a missing competing phase is likelier than usual.", "A partly filled 5f shell has several states in r²SCAN, and a calculation can end in one that is up to 0.1 eV per atom above the lowest, with another gap and another ranking of the magnetic orders.", "The moments on protactinium and uranium are the spins alone, without the orbital moment, which opposes the spin and is usually as large or larger. The real moments on protactinium and uranium, and their order, may be quite different, or they may vanish.", "r²SCAN puts the filled 5f levels of protactinium and uranium too high and the empty ones too low, which can close a gap.", "r²SCAN+rVV10 can give a metal moments that are too large, or that the real one lacks, and can choose the wrong order."], "caution": "Some of these results are doubtful; see the notes after them.", "values": {"magnetic_order": "antiferromagnetic", "kind_of_order_is_decided_in_this_method": false, "net_moment_μB_per_formula_unit": 0.0, "site_moments_μB": {"Pa": [1.13, -1.13], "U": [2.46, -2.46]}, "with_spin_orbit": {"sizes_of_spin_moments_μB": {"Pa": 1.01, "U": 2.33}}, "without_it_on_the_same_k_points": {"sizes_of_spin_moments_μB": {"Pa": 1.13, "U": 2.46}}, "list_of_orders": [{"order": "the ground state's order (spins opposed in none of the Pa–Pa pairs at 4.03 Å and all at 8.55 Å)", "energy_meV_per_magnetic_atom": -0.3}, {"order": "parallel spins", "energy_meV_per_magnetic_atom": 0}, {"order": "parallel spins with another filling of the orbitals", "energy_meV_per_magnetic_atom": 7.0}, {"order": "spins opposed in 1/3 of the Pa–Pa pairs at 4.03 Å and 2/3 at 8.55 Å", "energy_meV_per_magnetic_atom": 65}]}, "structure": {"cell": {"a": 8.062, "c": 24.67}, "sites": [["Cs", "9d", 0.5, 0, 0.5], ["Pa", "9e", 0.5, 0, 0], ["U", "3a", 0, 0, 0], ["S", "6c", 0, 0, 0.2713], ["S", "18h", 0.1651, 0.8349, 0.6048]], "relaxed_in": "r²SCAN+rVV10", "starting_structure": "a calculated one from the Alexandria database"}, "ground_state": {"method": "r²SCAN+rVV10", "program": "dft", "energy_above_hull_meV_per_atom": 48}, "notes_on_the_results": {"notes": ["By their coarse meshes of k-points, the list's energies can be several meV off.", "The magnetic order is undecided, since the lowest states are too close to rank with confidence. One of them has a net moment of 8.0 μB per formula unit, and the values are for another. Spins are parallel out to 8.06 Å, and opposed in all of the Pa–Pa pairs at 8.55 Å and in all of the Pa–U pairs at 8.55 Å. The spins form alternating (001) layers, 8.2 Å apart.", "This is the lowest state found from 11 collinear starts. The list's distances and energies, per Pa or U atom, are from rougher runs with fewer k-points, on the structure relaxed from parallel spins. With the full k-points, and relaxed only where that promised a gain, this state lies 0.4 meV per Pa or U atom below parallel spins. Relaxing this order promised next to no gain, so its structure is the one to which the parallel start relaxed. The list leaves out further states, from +7.1 up."]}}